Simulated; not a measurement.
{"formula": "YSeF", "space_group": "P2_1/m", "property": "lattice thermal conductivity", "of": {"temperature_K": 600}, "method": {"name": "the phonons' Boltzmann equation with three-phonon, four-phonon and isotope scattering, and wave-like tunnelling between branches, on forces from r²SCAN", "program": "The DFT code, phono3py 4.13 and FourPhonon 1.3, with our own scripts for the force constants", "known_error": "In our tests near 300 K, some in PBEsol, crystals that were too anharmonic for this method or had imaginary modes came out at 0.3 to 4 times the measured value."}, "notes": ["The crystal is taken as perfectly ordered, and any mixing of its elements on one kind of site, as in a solid solution, would usually lower the conductivity, and greatly if their masses differ widely.", "An element's sites are numbered in the order in which the structure lists them.", "Wavevectors q are in the reciprocal axes of the conventional cell.", "The remaining notes are on the crystal's structure and ground state.", "The gap in r²SCAN is typically 20 to 30% too narrow, by our tests."], "caution": "Some of these results are doubtful; see the notes after them.", "structure": {"cell": {"a": 9.982, "b": 4.086, "c": 13.033, "beta": 104.73}, "sites": [["Y", "2e", 0.0389, 0.25, 0.3799], ["Y", "2e", 0.377, 0.25, 0.8864], ["Y", "2e", 0.5443, 0.25, 0.3726], ["Y", "2e", 0.8831, 0.25, 0.8609], ["Se", "2e", 0.1602, 0.25, 0.9885], ["Se", "2e", 0.3289, 0.25, 0.4819], ["Se", "2e", 0.5868, 0.25, 0.7708], ["Se", "2e", 0.7579, 0.25, 0.2642], ["F", "2e", 0.0859, 0.25, 0.2062], ["F", "2e", 0.5503, 0.25, 0.0444], ["F", "2e", 0.9128, 0.25, 0.6935], ["F", "2e", 1.0189, 0.25, 0.5501]], "relaxed_in": "r²SCAN", "starting_structure": "a calculated one from the Materials Project"}, "values": {"conductivity_W_per_m_K": null}, "ground_state": {"method": "r²SCAN", "program": "dft", "energy_above_hull_meV_per_atom": 12, "magnetic_order": "none"}, "notes_on_the_results": {"notes": ["The conductivity isn't settled, since at 600 K the calculated widths of its phonons are on average 9.0% of their frequencies, and we trust this perturbation theory only up to 8%. Without four-phonon scattering, whose calculated rates are unsure once they are so high, the mean width would be 6.0%. The fitted force constants give no imaginary phonon.", "The solution itself came to 1.49 W/(m K), as a mean over directions. That and the figures below may be far off, and count as no values. In our tests, crystals that were too anharmonic mostly came out at 0.4 to 0.9 times their measured conductivities, but CuI at 4 times. The force constants were fitted to the forces in 70 randomly displaced supercells, with Born charges found by perturbation theory with r²SCAN.", "By direction, the solution came to 1.19 W/(m K) along a, 1.91 along b and 1.33 along c, and its principal values are 1.18, 1.37 and 1.91. The lowest lies 11° from a.", "The heat capacity is 1.89 MJ/(m³ K). In displacements as large as classical thermal motion's, the cubic forces are 24% of the harmonic ones. The strongest bonds set that figure, which says little of a loosely held atom. Over all the modes, most of which carry little heat, the phonons' widths are on average 9.0% of their frequencies, and would be 6.0% without four-phonon scattering. Four-phonon collisions make 20% of the scattering of those that carry the heat.", "Half of the heat is carried by phonons below 41 cm⁻¹, and nine tenths below 135, in a spectrum that reaches 489. Half is carried by free paths of over 14 nm, in modes that hold 0.73% of the heat capacity. Half is carried by phonons that are faster than 2.1 km/s, and half by those that live longer than 5.4 ps. These medians follow whichever modes still carry the heat, so more scattering can raise them.", "By frequency, in steps of 20 cm⁻¹ from zero, the shares of the heat are 17, 32, 23, 10, 4, 3, 2, 3, 1 and 1%, with 5% above 200. By branch, counted from the lowest at each wavevector, the first 6 carry 28, 22, 16, 4, 5 and 3%, and the other 66 together 22%.", "These are the 8 modes with the largest shares of the heat on this mesh of 325 wavevectors, each with its number of equivalent wavevectors, its frequency, speed and lifetime, and their joint share: branch 1 at q = (1/5, 0, 0), ×2, 13 cm⁻¹, 1.8 km/s, 72 ps, 2.5%; branch 1 at q = (0, 1/13, 1/5), ×4, 19 cm⁻¹, 2.5 km/s, 23 ps, 2.3%; branch 1 at q = (0, 1/13, 0), ×2, 12 cm⁻¹, 2.0 km/s, 62 ps, 2.3%; branch 3 at q = (1/5, 0, 0), ×2, 35 cm⁻¹, 5.0 km/s, 8.7 ps, 2.2%; branch 3 at q = (0, 0, 1/5), ×2, 25 cm⁻¹, 4.6 km/s, 14 ps, 2.1%; branch 1 at q = (1/5, 1/13, −1/5), ×4, 24 cm⁻¹, 2.9 km/s, 16 ps, 2.0%; branch 2 at q = (0, 0, 1/5), ×2, 15 cm⁻¹, 3.0 km/s, 28 ps, 1.9%; branch 2 at q = (1/5, 0, 0), ×2, 16 cm⁻¹, 2.9 km/s, 21 ps, 1.8%. The modes nearest Γ also stand for the longer waves that the mesh misses, so their shares, and those of the lowest frequencies, depend on the mesh. The four-phonon rates are sampled at random, so the lifetime and share of a mode that is scattered mostly that way can be far off.", "It would be 22% higher without four-phonon scattering, the same with one isotope of each element, and 1% lower by relaxation times, which treat every collision as resisting the flow. Tunnelling between modes gives 33% of it, or 0.49 W/(m K), which is left out of the shares of the heat above. Our own correction for the longest sound waves, which phono3py's mesh samples poorly, gives 10% of the conductivity. In grains of 100 nm, whose walls scatter every phonon, it is 1.30 W/(m K), or 87% as much. That includes 0.49 W/(m K) of tunnelling, which was calculated again with the walls' scattering added to the modes' widths. Of the heat in those grains, tunnelling aside, half is carried below 46 cm⁻¹ and nine tenths below 149, and the lowest three branches carry 59%. With tunnelling, the conductivity within such a grain is 0.99 W/(m K) along a, 1.73 along b and 1.16 along c. Tunnelling isn't calculated again for the mean values without four-phonon scattering and with one isotope of each element, but is held at 0.49 W/(m K).", "By the fitted force constants, the lowest optical mode at Γ is 41 cm⁻¹, moving the atoms mostly along b, with 58% of its kinetic energy on Y (22% on Y1 and 17% on Y4), 32% on Se (10% on Se1) and 11% on F; and the lowest mode of the waves that double the cell, at q = (1/2, 0, 0), is 28 cm⁻¹, moving the atoms mostly along b, with 52% of its kinetic energy on Se (19% on Se2 and 19% on Se3) and 43% on Y (23% on Y3 and 19% on Y2). Under 40 cm⁻¹ the fit can be off by tens of cm⁻¹, and can hide a weak instability. A mode can be low because its atoms are heavy, so these shares needn't show which atom is held most loosely.", "At 600 K its phonons are strongly damped. Heat then also shifts their frequencies, which is left out, and can change the value by a third or more.", "A separate calculation of its harmonic spectrum, by frozen waves, found no imaginary mode at its own wavevectors."]}, "run_times": {"this_property": ["Drawing of randomly displaced supercells: 2 s on 4 vCPUs (AMD EPYC).", "r²SCAN single point, 64 runs: from 9 s (120 atoms, 1 k-point) to 29 s (120 atoms, 3 k-points) on 16 vCPUs (AMD EPYC), summing to 18 min.", "r²SCAN single point, 10 runs (72 atoms, 2 k-points): 20 to 38 s each on 4 vCPUs, summing to 5.1 min.", "r²SCAN DFPT permittivity and Born charges with their ground state (24 atoms, 36 k-points, further k-points of its own for the field's response): 75 s on 16 vCPUs (AMD EPYC).", "phono3py and FourPhonon, phonon Boltzmann transport with three-phonon scattering and randomly sampled four-phonon processes, after a fit of force constants to given forces (24 atoms, 325 three-phonon q-points): 9.2 min on 16 vCPUs (Intel Xeon).", "Together these used 8.0 vCPU-hours."]}}